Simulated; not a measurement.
{"subject": "Diffusion of H along the coincidence interface of Ir(111) with Al-terminated α-Al2O3(0001)", "series": ["Solutes and the host's own atoms diffusing along the coincidence interface of Ir(111) with Al-terminated α-Al2O3(0001), in which the moving element changes", "Diffusion of H along interfaces of Ir (fcc), in which the liner or cap changes"], "method": "Plane-wave PAW r²SCAN, at a cutoff of 570 eV, with no spin–orbit coupling, zero-point energy, tunnelling or entropy. The periodic cell has 152 sites and one defect, 9.4 Å from its images. Its size is fixed, as are the atoms at its second interface, 13.1 Å away through the Ir and 9.5 Å on the other side. The perfect crystal's cell has 108 sites, and meshes that are about as dense. A learned potential proposed the defect's forms and the hops between them, some of several atoms at once, from 4.5 Å into the Ir, where heights are negative, to 1.0 Å beyond the interface. The guest wasn't tried on the sites of the Al2O3 or inside that, where it may lie lower. An optimiser of ours then relaxed on r²SCAN's forces the forms that might be lowest, and the forms and saddles of the lowest routes, aiming at 0.03 eV/Å, on 6 k-points and with a Gaussian smearing of 0.25 eV. Those runs had no spin. Hops in which atoms pass from site to site in a ring round the cell were left out. Each relaxed hop was traced from end to end, in steps that move no atom by more than about 0.7 Å, so a short one may have no points but its ends and its top. No frequencies were calculated. Each energy is a single point on 36 k-points, with a search for lower electronic states, extrapolated from a smearing of 0.15 eV. There the program solves a few k-points and interpolates to the rest, and the search's trials take a coarser mesh. The other methods are such single points on r²SCAN's deciding structures, on 36 k-points, scaled to their own volume of Ir: PBEsol (510 eV, lengths × 0.9959) and RPBE (510 eV, lengths × 1.011). Lengths, charges and moments are r²SCAN's. A route is a chain of hops that carries H on without end, at least partly along the named direction, and its migration barrier is its highest point over that defect's lowest form. Each activation energy counts from the lowest state in its own cell, so where the interface binds the mover it can have a higher one than the crystal and still carry more. An activation energy adds the cost of forming that defect from the lowest state of H in the same cell, with the host's atoms taken from or given to the perfect crystal. H was made to travel only as an interstitial.", "known_errors": "In random cases without a gap, a second search, twice as hard and on another potential, changed the easiest direction's value by 0.03 eV on average (2% of the mean value), and by over 0.1 eV in 4 of 32, and the other direction's by 0.02 eV on average (1% of the mean value), and by over 0.1 eV in 3 of 32. In tests, mostly of metals' grain boundaries, a new search in a cell of about twice the area changed the easiest direction's value by 0.15 eV on average (8% of the mean value), and by over 0.1 eV in 7 of 12, and the other direction's by 0.13 eV on average (6% of the mean value), and by over 0.1 eV in 3 of 11. One ordered boundary or interface at 0 K isn't a real one, which is more disordered and has many routes.", "lab_check": "This sort missed its lab check, of activation energies along wires' interfaces. Differences between liners or caps were off by 0.39 eV, or 128% of their measured size. Real liners and caps are often amorphous, and ours are crystals.", "clean_interface": {"method": "r²SCAN", "surface_cells_of_wire_and_partner": [3, 1], "angle_between_their_shortest_lattice_vectors_deg": 30.0, "wire_strain_percent": 0, "partner_principal_strains_percent": [-1.1, -1.1], "wire_thickness_A": 13.1, "partner_thickness_A": 9.6, "wire_atoms_in_a_full_layer": 12, "wire_atoms_added_at_the_interface": 0, "wires_outer_layers": [{"atoms": 12, "spacing_from_the_partners_first_layer_A": 2.04}], "pairs_across_the_interface": {"Ir-Al": {"shortest_A": 2.61, "within_3.14_A": {"pairs_per_nm2": 15.6, "mean_A": 2.61}}, "Ir-O": {"shortest_A": 2.55}}, "work_of_separation_J_m2": 1.23, "work_of_parting_one_layer_within_the_wire_J_m2": 4.98, "found_by": "learned potentials' searches over translations and the number of the wire's atoms, with the lowest forms relaxed in r²SCAN. The orientation and termination were chosen, and the interface was kept sharp.", "works_between_the_materials": "They're of this form in a slab with the oxide's far face bare, since a second interface raises them."}, "in_the_perfect_crystal": [{"defect": "H on a site", "searched": {"PET-MAD": {"starts": 5, "forms": 1}, "r²SCAN": {"forms": 1}}, "forms": [{"form": "A", "H": {"neighbours_A": {"Ir": [1.84, 1.84, 1.84]}, "next_atom_beyond_those_A": 2.98, "Voronoi_volume_A3": 12.5, "from_the_nearest_Ir_site_A": 1.27, "Bader_charge_e": -0.08}, "over_the_lowest_form_eV": {"r²SCAN": 0.0}}], "lowest_form_over_the_lowest_state_of_H_here_eV": {"r²SCAN": 0.68, "PBEsol": 0.99, "RPBE": 0.7}}, {"defect": "H as an interstitial", "searched": {"PET-MAD": {"starts": 23, "forms": 2, "paths": 8}, "r²SCAN": {"forms": 2, "paths": 1}}, "forms": [{"form": "A", "H": {"neighbours_A": {"Ir": [1.95, 1.96, 1.96, 1.98, 1.98, 1.98]}, "next_atom_beyond_those_A": 3.32, "Voronoi_volume_A3": 7.6, "Bader_charge_e": -0.02}, "over_the_lowest_form_eV": {"r²SCAN": 0.0}}, {"form": "B", "H": {"neighbours_A": {"Ir": [1.77, 1.77, 1.77, 1.77]}, "next_atom_beyond_those_A": 3.19, "Voronoi_volume_A3": 8.7, "Bader_charge_e": -0.19}, "over_the_lowest_form_eV": {"r²SCAN": 0.16}}], "lowest_form_over_the_lowest_state_of_H_here_eV": {"r²SCAN": 0.0, "PBEsol": 0.0, "RPBE": 0.0}, "main_hops": [{"hop": 1, "between_forms": ["A", "B"], "atoms_that_move_A": [["H", 1.65]], "H_at_the_top": {"neighbours_A": {"Ir": [1.69, 1.7, 1.7]}, "next_atom_beyond_those_A": 2.22, "Voronoi_volume_A3": 8.5, "Bader_charge_e": -0.14}, "top_over_its_two_ends_eV": {"r²SCAN": [0.3, 0.14]}, "top_over_the_lowest_form_eV": {"r²SCAN": 0.3}}], "lowest_route_in_any_direction": {"hops_in_a_repeat": 2, "repeat_A": 2.72, "highest_hop": 1, "migration_barrier_eV": {"r²SCAN": 0.3, "PBEsol": 0.43, "RPBE": 0.31}}}], "at_the_interface": [{"defect": "H on a site", "searched": {"PET-MAD": {"starts": 20, "forms": 4}, "r²SCAN": {"forms": 1}}, "forms": [{"form": "A", "H": {"height_A": -0.62, "neighbours_A": {"Ir": [1.76, 1.77]}, "next_atom_beyond_those_A": 2.48, "Voronoi_volume_A3": 13.0, "from_the_nearest_Ir_site_A": 1.29, "Bader_charge_e": -0.11}, "over_the_lowest_form_eV": {"r²SCAN": 0.0}}]}, {"defect": "H as an interstitial", "searched": {"PET-MAD": {"starts": 70, "forms": 10, "paths": 36}, "r²SCAN": {"forms": 4, "paths": 2, "further_tops_looked_at": 2}}, "forms": [{"form": "A", "H": {"height_A": 0.83, "neighbours_A": {"O": [1.0]}, "next_atom_beyond_those_A": 2.11, "Voronoi_volume_A3": 9.0, "Bader_charge_e": 0.56}, "over_the_lowest_form_eV": {"r²SCAN": 0.0}}, {"form": "B", "H": {"height_A": -0.21, "neighbours_A": {"Ir": [1.81, 1.81, 1.81]}, "next_atom_beyond_those_A": 2.36, "Voronoi_volume_A3": 9.1, "Bader_charge_e": -0.06}, "over_the_lowest_form_eV": {"r²SCAN": 0.03}}, {"form": "C", "H": {"height_A": -0.23, "neighbours_A": {"Ir": [1.8, 1.8, 1.81]}, "next_atom_beyond_those_A": 2.42, "Voronoi_volume_A3": 9.2, "Bader_charge_e": -0.09}, "over_the_lowest_form_eV": {"r²SCAN": 0.04}}, {"form": "D", "H": {"height_A": -0.25, "neighbours_A": {"Ir": [1.77, 1.82, 1.85]}, "next_atom_beyond_those_A": 2.14, "Voronoi_volume_A3": 8.9, "Bader_charge_e": -0.17}, "over_the_lowest_form_eV": {"r²SCAN": 0.17}}], "lowest_form_over_the_lowest_state_of_H_here_eV": {"r²SCAN": 0.0, "PBEsol": 0.0, "RPBE": 0.0}, "main_hops": [{"hop": 1, "between_forms": ["C", "D"], "atoms_that_move_A": [["H", 1.5]], "H_at_the_top": {"height_A": -0.11, "neighbours_A": {"Ir": [1.72, 1.74]}, "next_atom_beyond_those_A": 2.21, "Voronoi_volume_A3": 9.0, "Bader_charge_e": -0.11}, "top_over_its_two_ends_eV": {"r²SCAN": [0.17, 0.04]}, "top_over_the_lowest_form_eV": {"r²SCAN": 0.21}}, {"hop": 2, "between_forms": ["B", "D"], "atoms_that_move_A": [["H", 1.54]], "H_at_the_top": {"height_A": -0.11, "neighbours_A": {"Ir": [1.72, 1.75]}, "next_atom_beyond_those_A": 2.2, "Voronoi_volume_A3": 9.0, "Bader_charge_e": -0.1}, "top_over_its_two_ends_eV": {"r²SCAN": [0.18, 0.05]}, "top_over_the_lowest_form_eV": {"r²SCAN": 0.22}}], "lowest_route_along_[-101]": {"hops_in_a_repeat": 4, "repeat_A": {"[-101]": 4.08, "[1-21]": 2.36}, "highest_hop": 2, "migration_barrier_eV": {"r²SCAN": 0.22, "PBEsol": 0.22, "RPBE": 0.32}}, "lowest_route_along_[1-21]": {"hops_in_a_repeat": 4, "repeat_A": {"[-101]": 4.08, "[1-21]": 2.36}, "highest_hop": 2, "migration_barrier_eV": {"r²SCAN": 0.22, "PBEsol": 0.22, "RPBE": 0.32}}}], "result": {"in the perfect crystal": {"carried_in_r²SCAN_by": "H as an interstitial", "activation_energy_eV": {"r²SCAN": 0.3, "PBEsol": 0.43, "RPBE": 0.31}}, "along [-101]": {"carried_in_r²SCAN_by": "H as an interstitial", "activation_energy_eV": {"r²SCAN": 0.22, "PBEsol": 0.22, "RPBE": 0.32}}, "along [1-21]": {"carried_in_r²SCAN_by": "H as an interstitial", "activation_energy_eV": {"r²SCAN": 0.22, "PBEsol": 0.22, "RPBE": 0.32}}, "easiest_direction_less_the_perfect_crystal_eV": {"r²SCAN": -0.08, "PBEsol": -0.21, "RPBE": 0.01}, "with_the_segregation_energy_counted": {"about": "That difference plus the segregation energy is the change in the activation energy of the flux of H, while it's dilute and in equilibrium with the perfect crystal. A strongly bound one soon fills its sites, and then gains less."}, "log10_rates": {"about": "The common logarithm of (kT/h) exp(−E/kT), per second, with that activation energy as E. The prefactor is assumed, and entropies and correlation are left out, so it may be off by a few powers of ten.", "at_100_C": {"easiest direction": {"r²SCAN": 9.9, "PBEsol": 9.9, "RPBE": 8.6, "spread": 1.3}, "perfect crystal": {"r²SCAN": 8.8, "PBEsol": 7.1, "RPBE": 8.7, "spread": 1.7}}, "at_400_C": {"easiest direction": {"r²SCAN": 11.5, "PBEsol": 11.5, "RPBE": 10.8, "spread": 0.7}, "perfect crystal": {"r²SCAN": 10.9, "PBEsol": 9.9, "RPBE": 10.8, "spread": 1.0}}}}, "structures": {"of": "H as an interstitial, at the interface, relaxed in r²SCAN", "cell_A": [[8.1561, 4.7089, 0.0], [-8.1561, 4.7089, 0.0], [0.0, 0.0, 22.6307]], "interface_at_z_A": 11.32, "symbols": "Ir Ir Ir O O O Al Ir Ir Ir O O O Al Ir Ir Ir O O O Al Ir Ir Ir O O O Al Ir Ir Ir Ir Ir Ir Ir Ir Ir Ir Ir Ir Ir Ir Ir Al O O O Al Al O O O Al Al O O O Al Al Ir Ir Ir Ir Ir Ir Ir Ir Ir Ir Ir Ir Ir Ir Ir Al O O O Al Al O O O Al Al O O O Al Al Ir Ir Ir Ir Ir Ir Ir Ir Ir Ir Ir Ir Ir Ir Ir Al O O O Al Al O O O Al Al O O O Al Al Ir Ir Ir Ir Ir Ir Ir Ir Ir Ir Ir Ir Ir Ir Ir Al O O O Al Al O O O Al Al O O O Al Al H", "lowest_form_A": [[0.06, 3.17, 21.89], [2.72, 3.08, 21.89], [1.31, 0.82, 21.89], [1.31, 0.86, 19.34], [2.68, 3.06, 19.34], [0.09, 3.15, 19.34], [-1.36, 2.36, 19.86], [-4.02, 5.52, 21.89], [-1.36, 5.43, 21.89], [-2.77, 3.17, 21.89], [-2.77, 3.21, 19.34], [-1.4, 5.41, 19.34], [-3.99, 5.5, 19.34], [-5.44, 4.71, 19.86], [4.14, 5.52, 21.89], [6.8, 5.43, 21.89], [5.38, 3.17, 21.89], [5.38, 3.21, 19.34], [6.76, 5.41, 19.34], [4.17, 5.5, 19.34], [2.72, 4.71, 19.86], [0.06, 7.88, 21.89], [2.72, 7.78, 21.89], [1.31, 5.53, 21.89], [1.31, 5.57, 19.34], [2.68, 7.77, 19.34], [0.09, 7.86, 19.34], [-1.36, 7.06, 19.86], [1.36, 2.35, 1.46], [-0.0, -0.01, 1.46], [-1.36, 2.35, 1.43], [-1.36, 3.91, 3.64], [-2.72, 1.56, 3.64], [-0.0, 1.56, 3.64], [-0.0, 3.12, 5.86], [-1.36, 0.77, 5.87], [1.36, 0.77, 5.87], [1.36, 2.34, 8.05], [-0.0, -0.02, 8.09], [-1.36, 2.34, 8.05], [2.67, 1.52, 10.27], [1.4, 3.88, 10.24], [-0.0, 1.6, 10.26], [0.01, 0.02, 12.34], [1.4, 3.87, 12.89], [0.04, 1.67, 12.87], [2.63, 1.57, 12.85], [-1.36, 2.37, 13.76], [1.36, 2.37, 14.03], [-1.37, 0.9, 15.01], [-0.09, 3.08, 15.02], [-2.62, 3.1, 15.01], [0.0, 0.02, 15.87], [-1.36, 2.36, 16.34], [0.01, 1.47, 17.2], [2.81, 1.64, 17.2], [1.26, 3.97, 17.21], [1.36, 2.36, 18.18], [0.0, 0.0, 18.44], [-2.72, 4.7, 1.47], [-4.08, 2.35, 1.46], [-5.44, 4.7, 1.43], [-5.44, 6.27, 3.64], [-6.8, 3.92, 3.64], [-4.08, 3.91, 3.64], [-4.08, 5.48, 5.87], [-5.43, 3.13, 5.86], [-2.72, 3.12, 5.87], [-2.72, 4.7, 8.04], [-4.08, 2.34, 8.1], [-5.44, 4.69, 8.06], [-1.41, 3.88, 10.24], [-2.68, 6.24, 10.25], [-4.08, 3.95, 10.26], [-4.11, 2.35, 12.34], [-2.66, 6.22, 12.88], [-4.05, 4.0, 12.87], [-1.44, 3.94, 12.88], [-5.44, 4.72, 13.76], [-2.72, 4.72, 14.02], [-5.42, 3.27, 15.06], [-4.17, 5.45, 15.01], [-6.69, 5.46, 15.02], [-4.06, 2.36, 15.88], [-5.43, 4.72, 16.36], [-4.06, 3.82, 17.21], [-1.27, 3.99, 17.2], [-2.82, 6.33, 17.2], [-2.72, 4.71, 18.18], [-4.08, 2.36, 18.44], [5.43, 4.7, 1.46], [4.08, 2.35, 1.46], [2.72, 4.7, 1.43], [2.72, 6.27, 3.64], [1.36, 3.91, 3.64], [4.08, 3.91, 3.64], [4.08, 5.48, 5.87], [2.72, 3.12, 5.87], [5.43, 3.13, 5.86], [5.44, 4.69, 8.06], [4.08, 2.34, 8.1], [2.72, 4.69, 8.04], [6.76, 3.87, 10.26], [5.47, 6.23, 10.28], [4.07, 3.95, 10.26], [4.09, 2.36, 12.33], [5.48, 6.22, 12.84], [4.11, 4.01, 12.87], [6.73, 3.91, 12.89], [2.72, 4.72, 13.77], [5.43, 4.73, 14.02], [2.71, 3.26, 15.02], [3.99, 5.44, 15.02], [1.46, 5.45, 15.05], [4.07, 2.36, 15.86], [2.72, 4.71, 16.36], [4.08, 3.82, 17.2], [6.89, 4.0, 17.21], [5.35, 6.33, 17.2], [5.44, 4.71, 18.18], [4.08, 2.36, 18.44], [1.36, 7.06, 1.47], [-0.0, 4.7, 1.46], [-1.36, 7.06, 1.43], [-1.36, 8.62, 3.64], [-2.72, 6.27, 3.64], [-0.0, 6.27, 3.64], [-0.0, 7.84, 5.86], [-1.36, 5.48, 5.86], [1.36, 5.48, 5.86], [1.36, 7.05, 8.02], [-0.0, 4.67, 8.05], [-1.37, 7.06, 8.02], [2.67, 6.24, 10.24], [1.38, 8.58, 10.25], [-0.01, 6.26, 10.14], [-0.0, 4.67, 12.27], [1.37, 8.54, 12.94], [0.06, 6.35, 12.98], [2.61, 6.3, 12.93], [-1.41, 7.1, 13.84], [1.41, 7.09, 14.17], [-1.36, 5.62, 15.02], [-0.09, 7.79, 15.06], [-2.63, 7.82, 15.04], [-0.01, 4.71, 15.87], [-1.36, 7.07, 16.38], [0.01, 6.17, 17.21], [2.82, 6.34, 17.21], [1.27, 8.69, 17.2], [1.36, 7.07, 18.18], [0.0, 4.71, 18.44], [0.29, 6.86, 12.15]], "top_of_the_easiest_route_A": [[0.06, 3.17, 21.89], [2.72, 3.08, 21.89], [1.31, 0.82, 21.89], [1.31, 0.86, 19.34], [2.68, 3.06, 19.34], [0.09, 3.15, 19.34], [-1.36, 2.36, 19.86], [-4.02, 5.52, 21.89], [-1.36, 5.43, 21.89], [-2.77, 3.17, 21.89], [-2.77, 3.21, 19.34], [-1.4, 5.41, 19.34], [-3.99, 5.5, 19.34], [-5.44, 4.71, 19.86], [4.14, 5.52, 21.89], [6.8, 5.43, 21.89], [5.38, 3.17, 21.89], [5.38, 3.21, 19.34], [6.76, 5.41, 19.34], [4.17, 5.5, 19.34], [2.72, 4.71, 19.86], [0.06, 7.88, 21.89], [2.72, 7.78, 21.89], [1.31, 5.53, 21.89], [1.31, 5.57, 19.34], [2.68, 7.77, 19.34], [0.09, 7.86, 19.34], [-1.36, 7.06, 19.86], [1.36, 2.35, 1.47], [-0.0, -0.01, 1.47], [-1.36, 2.35, 1.44], [-1.36, 3.92, 3.65], [-2.72, 1.56, 3.65], [-0.0, 1.56, 3.65], [-0.0, 3.13, 5.88], [-1.36, 0.77, 5.88], [1.36, 0.77, 5.88], [1.36, 2.34, 8.04], [0.0, -0.04, 8.07], [-1.37, 2.35, 8.05], [2.68, 1.53, 10.27], [1.4, 3.9, 10.27], [-0.02, 1.53, 10.2], [0.01, 0.05, 12.35], [1.4, 3.86, 12.95], [0.05, 1.64, 13.0], [2.62, 1.57, 12.86], [-1.36, 2.37, 13.79], [1.36, 2.37, 14.08], [-1.38, 0.9, 15.04], [-0.1, 3.09, 15.05], [-2.62, 3.11, 15.01], [-0.0, 0.01, 15.86], [-1.36, 2.36, 16.36], [0.01, 1.46, 17.2], [2.82, 1.63, 17.2], [1.27, 3.98, 17.2], [1.36, 2.36, 18.17], [0.0, 0.0, 18.44], [-2.72, 4.7, 1.47], [-4.08, 2.35, 1.47], [-5.44, 4.7, 1.43], [-5.44, 6.27, 3.65], [-6.8, 3.92, 3.65], [-4.08, 3.92, 3.65], [-4.08, 5.48, 5.89], [-5.44, 3.13, 5.89], [-2.72, 3.13, 5.88], [-2.72, 4.69, 8.08], [-4.08, 2.34, 8.11], [-5.44, 4.7, 8.07], [-1.43, 3.89, 10.28], [-2.68, 6.23, 10.3], [-4.09, 3.96, 10.29], [-4.07, 2.35, 12.35], [-2.66, 6.22, 12.82], [-4.04, 4.01, 12.84], [-1.44, 3.92, 12.86], [-5.44, 4.72, 13.75], [-2.71, 4.72, 14.01], [-5.44, 3.26, 14.99], [-4.16, 5.44, 14.99], [-6.68, 5.44, 15.04], [-4.08, 2.36, 15.86], [-5.44, 4.71, 16.34], [-4.07, 3.82, 17.19], [-1.27, 4.0, 17.2], [-2.81, 6.33, 17.19], [-2.72, 4.71, 18.17], [-4.08, 2.36, 18.44], [5.44, 4.7, 1.47], [4.08, 2.35, 1.47], [2.72, 4.7, 1.43], [2.72, 6.27, 3.65], [1.36, 3.92, 3.65], [4.08, 3.92, 3.65], [4.08, 5.49, 5.88], [2.72, 3.13, 5.88], [5.44, 3.13, 5.89], [5.44, 4.7, 8.06], [4.08, 2.34, 8.11], [2.72, 4.7, 8.06], [6.74, 3.9, 10.28], [5.46, 6.24, 10.27], [4.08, 3.96, 10.28], [4.06, 2.37, 12.35], [5.5, 6.22, 12.87], [4.12, 4.02, 12.87], [6.71, 3.93, 12.83], [2.73, 4.72, 13.78], [5.44, 4.72, 14.02], [2.72, 3.26, 15.03], [3.99, 5.44, 15.01], [1.46, 5.47, 15.02], [4.09, 2.36, 15.86], [2.72, 4.71, 16.35], [4.09, 3.82, 17.2], [6.89, 3.98, 17.2], [5.34, 6.34, 17.2], [5.44, 4.71, 18.17], [4.08, 2.36, 18.44], [1.36, 7.06, 1.47], [-0.0, 4.7, 1.47], [-1.36, 7.06, 1.43], [-1.36, 8.62, 3.65], [-2.72, 6.27, 3.65], [-0.0, 6.27, 3.65], [-0.0, 7.83, 5.88], [-1.36, 5.48, 5.89], [1.36, 5.48, 5.88], [1.36, 7.05, 8.07], [0.0, 4.7, 8.1], [-1.36, 7.05, 8.08], [2.66, 6.23, 10.28], [1.4, 8.59, 10.28], [-0.01, 6.33, 10.29], [0.02, 4.72, 12.37], [1.41, 8.57, 12.84], [0.04, 6.38, 12.84], [2.63, 6.27, 12.85], [-1.36, 7.08, 13.74], [1.36, 7.08, 14.01], [-1.36, 5.62, 14.99], [-0.09, 7.8, 14.99], [-2.62, 7.8, 14.99], [0.0, 4.73, 15.86], [-1.36, 7.07, 16.33], [0.0, 6.18, 17.19], [2.81, 6.34, 17.2], [1.26, 8.68, 17.2], [1.36, 7.07, 18.17], [0.0, 4.71, 18.44], [0.34, 2.87, 11.21]]}, "run_times": ["search for forms and paths on the learned potential PET-MAD, 10 runs (108 to 153 atoms): 2 to 276 s each on 8 vCPUs (AMD EPYC, Intel Xeon).", "search for forms and paths on the learned potential PET-MAD (153 atoms): 1,212 s on 16 vCPUs (AMD EPYC).", "force constants on the learned potential PET-MAD, from which DFT's optimiser starts, 4 runs (152 to 153 atoms): 45 to 155 s each on 8 vCPUs (AMD EPYC, Intel Xeon).", "r²SCAN relaxations of forms, paths and saddles in the DFT code, 5 runs (152 to 153 atoms): 20 to 51 s each on one H100.", "r²SCAN single point, with a search for lower electronic states, in the DFT code, 7 runs (152 to 153 atoms): 46 to 50 s each on one H100.", "PBEsol stresses of the perfect crystal, for its lattice, in the DFT code (1 atoms): 5 s on 16 vCPUs (AMD EPYC).", "PBEsol single point, with a search for lower electronic states, in the DFT code, 6 runs (108 to 153 atoms): 25 to 28 s each on one H100.", "RPBE stresses of the perfect crystal, for its lattice, in the DFT code (1 atoms): 5 s on 16 vCPUs (AMD EPYC).", "RPBE single point, with a search for lower electronic states, in the DFT code, 6 runs (108 to 153 atoms): 24 to 42 s each on one H100.", "r²SCAN single point, with a search for lower electronic states, in the DFT code, 2 runs (108 to 152 atoms): 49 to 50 s each on one H200.", "PBEsol single point, with a search for lower electronic states, in the DFT code, 2 runs (108 to 152 atoms): 22 to 23 s each on one H200.", "RPBE single point, with a search for lower electronic states, in the DFT code, 2 runs (108 to 152 atoms): 22 to 24 s each on one H200.", "r²SCAN relaxations of forms, paths and saddles in the DFT code, 4 runs (108 to 109 atoms): 270 to 556 s each on 8 vCPUs (AMD EPYC, Intel Xeon).", "r²SCAN single point, with a search for lower electronic states, in the DFT code, 4 runs (108 to 109 atoms): 322 to 1,047 s each on 16 vCPUs (AMD EPYC, Intel Xeon).", "PBEsol single point, with a search for lower electronic states, in the DFT code, 2 runs (109 atoms): 149 to 159 s each on 16 vCPUs (Intel Xeon, Intel Xeon 6975P-C).", "RPBE single point, with a search for lower electronic states, in the DFT code, 2 runs (109 atoms): 171 to 173 s each on 16 vCPUs (Intel Xeon 6975P-C)."]}